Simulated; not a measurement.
{"formula": "Li6MoN4", "space_group": "P4_2/nmc", "property": "Seebeck coefficient against doping and temperature", "of": {"carriers": "holes"}, "method": {"name": "Boltzmann equation at a constant relaxation time, on HSE06's bands with spin–orbit coupling, as our own script fitted them to its levels and r²SCAN's", "program": "The DFT code and BoltzTraP2 26.3.1", "known_error": "In our only tests with gaps over 1 eV in r²SCAN, on three oxides and TiCoSb, whose gaps reach 2.2 eV, it fell short of all 14 measured coefficients, typically by a third."}, "notes": ["BoltzTraP2 interpolated the bands from 100 k-points that symmetry leaves distinct, and misses further points near the edges by about 1 meV.", "Each mass is that of one parabolic band with as many holes and the same conductivity or Seebeck coefficient.", "The values without an axis are for grains of all orientations side by side.", "While one sign of carrier conducts, the coefficient depends on how the relaxation time changes with energy, and not on its length. The second set of values has scattering in proportion to the density of states, which in doped crystals missed measurements by more, nearly always falling short, and sometimes had the wrong sign.", "Doping only moves the Fermi level in the static crystal's bands, which is crude at 10²¹ per cm³. Phonon drag and polarons are left out, and whether the crystal can be so doped or so heated isn't calculated.", "The remaining notes are on the crystal's structure and ground state.", "The gap in r²SCAN is typically 20 to 30% too narrow, by our tests."], "structure": {"origin_choice": 2, "cell": {"a": 6.632, "c": 4.881}, "sites": [["Li", "4d", 0.25, 0.25, 0.17], ["Li", "8f", 0.5363, 0.4637, 0.25], ["Mo", "2a", 0.75, 0.25, 0.75], ["N", "8g", 0.25, 0.5086, 0.4486]], "relaxed_in": "r²SCAN", "starting_structure": "a calculated one from the Materials Project"}, "values": {"net_doping_per_cm3": [1e+18, 1e+19, 1e+20, 1e+21], "seebeck_coefficient_microvolt_per_K": {"300 K": [593, 396, 210, 96], "600 K": [717, 519, 326, 159], "900 K": [786, 588, 391, 207]}, "seebeck_coefficient_with_scattering_by_density_of_states_microvolt_per_K": {"300 K": [526, 330, 145, 22], "600 K": [626, 428, 234, 74], "900 K": [693, 495, 299, 119]}, "seebeck_coefficient_by_axis_microvolt_per_K": {"a": {"300 K": [591, 394, 208, 94], "600 K": [712, 514, 320, 153], "900 K": [777, 579, 382, 197]}, "c": {"300 K": [626, 429, 241, 120], "600 K": [772, 574, 379, 209], "900 K": [850, 652, 454, 267]}}, "conductivity_over_relaxation_time_1e18_per_ohm_m_s": {"300 K": [0.018, 0.18, 1.7, 14], "600 K": [0.015, 0.15, 1.4, 13], "900 K": [0.012, 0.12, 1.2, 10]}, "conductivity_over_relaxation_time_by_axis_1e18_per_ohm_m_s": {"a": {"300 K": [0.025, 0.25, 2.4, 19], "600 K": [0.02, 0.2, 2.0, 17], "900 K": [0.015, 0.15, 1.5, 14]}, "c": {"300 K": [0.0035, 0.035, 0.37, 4.1], "600 K": [0.004, 0.04, 0.41, 4.3], "900 K": [0.0043, 0.043, 0.43, 4.4]}}, "fermi_level_below_the_valence_band_top_eV": {"300 K": [-0.11, -0.05, 0.02, 0.13], "600 K": [-0.29, -0.17, -0.05, 0.1], "900 K": [-0.51, -0.33, -0.15, 0.05]}, "conductivity_mass_in_electron_masses": {"300 K": [1.6, 1.6, 1.6, 2.0], "600 K": [1.9, 1.9, 2.0, 2.2], "900 K": [2.4, 2.4, 2.4, 2.7]}, "seebeck_mass_in_electron_masses": {"300 K": [2.2, 2.2, 2.3, 3.4], "600 K": [2.8, 2.8, 2.9, 3.3], "900 K": [3.2, 3.2, 3.2, 3.4]}, "highest_power_factor_over_relaxation_time_1e10_W_per_m_K2_s": {"300 K": 13, "600 K": 32, "900 K": 45}, "doping_at_that_power_factor_per_cm3": {"300 K": 1e+21, "600 K": 1e+21, "900 K": 1e+21}, "seebeck_coefficient_at_that_power_factor_microvolt_per_K": {"300 K": 96, "600 K": 159, "900 K": 207}, "with_a_coefficient_of_at_least_100_microvolt_per_K": {"highest_power_factor_over_relaxation_time_1e10_W_per_m_K2_s": {"300 K": 13}, "doping_at_that_power_factor_per_cm3": {"300 K": 9e+20}, "seebeck_coefficient_at_that_power_factor_microvolt_per_K": {"300 K": 101}}, "gap_of_these_bands_eV": 3.84}, "ground_state": {"method": "r²SCAN", "program": "dft", "energy_above_hull_meV_per_atom": 0, "magnetic_order": "none"}, "notes_on_the_results": {"notes": ["The bands are r²SCAN's, corrected by a fit to HSE06's own levels at 46 k-points. Near the edges the fit misses a point that is left out of it by about 3 meV, on average.", "The bands have a gap of 3.84 eV, against a gap of 3.10 eV in r²SCAN with spin–orbit coupling.", "Within 0.3 eV of their top, the valence bands have maxima at Γ (one valley), at R (2 valleys, 0.17 eV lower) and at M (one valley, shared by 2 bands, 0.30 eV lower). Valleys with a barrier of under 15 meV between them count as one.", "The highest power factor is sought among the dopings of 10¹⁷ to 10²¹ per cm³ that give the coefficient the carriers' own sign, and leave the Fermi level within 0.5 eV of the gap. At 300, 600 and 900 K it is still rising at one of those limits. At 300 K its coefficient is under 100 μV/K in size, so the carriers' own conduction of heat would leave a poor thermoelectric."]}, "run_times": {"this_property": ["r²SCAN+SOC single point with band energies, 5 runs (22 atoms, 48 k-points): from 5 s (bands at 12 k-points) to 21 s (bands at 86 k-points) on 16 vCPUs, summing to 54 s.", "Gaussian-process model of a hybrid's correction to the bands, 3 runs: 1 s each on 4 vCPUs (AMD EPYC), summing to 3 s.", "HSE06+SOC single point with band energies, 2 runs (22 atoms, 16 k-points, light settings): 63 s (bands at 17 k-points) and 89 s (bands at 22 k-points) on 16 vCPUs (AMD EPYC).", "BoltzTraP2, band interpolation and Boltzmann transport (22 atoms, 14 bands, 100 irreducible k-points): 4 s on 4 vCPUs (AMD EPYC).", "BoltzTraP2, band interpolation and search for valleys (22 atoms, 14 bands, 100 irreducible k-points): 2 s on 4 vCPUs (AMD EPYC).", "Together these used 56 vCPU-minutes."]}}